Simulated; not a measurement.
{"material": "amorphous Hf₂Si₂O₅N₂", "defect": "N in place of O", "method": "These results are calculated by density functional theory, in the hybrid HSE06 unless a key names another functional. The film is modelled by 6 periodic cells, with no surface, which were chosen from 12 for a low energy, a wide gap and few dangling bonds. First the learned potential PET-MAD-S 1.6 quenched them from the melt at about 70 K/ps, with springs to keep hot anions from pairing. r²SCAN then aged each by keeping whichever of over 100 local disturbances lowered it, and r²SCAN+rVV10 relaxed it to zero stress. Plain r²SCAN then relaxed its atoms once more. Each site is a random O atom of a cell. The film only relaxes about the defect, and isn't melted or annealed with it, so an impurity that was there during growth may be bonded otherwise. Our plane-wave PAW DFT code relaxed each charge at fixed volume and spin, first in r²SCAN (500 eV) from distorted starts and from the neighbouring charges' structures, and then in HSE06 (450 eV) from the best of those, and at some sites also from the bond that two holes make in the cell with nothing added, at Γ. Spin–orbit coupling and zero-point motion are left out. Charged cells have Kumagai and Oba's correction, and vertical levels that of Gake et al., both in our own code, with the film's dielectric constants from perturbation theory in r²SCAN, at Γ in one to three of its cells. A carrier that is trapped away from the defect gets a point charge of its own, even in a neutral cell. Where such a neutral has one pair and no spin, the defect's point charge is shifted by the dipole of the ions' moves. With a distant carrier the correction is rough, and can be off by more than the error stated below.", "known_error": "In our tests, mostly on vacancies, H and main-group guests in oxides and nitrides, a site's thermodynamic level in HSE06 moved by 0.05 eV in VASP at the same structures (root mean square), by 0.2 in a cell four times as large, and by 0.2 with 60% more starts, which moved a mean of six sites by 0.1. Most hardly moved, and a few by 1 eV or more. Those starts moved HSE06's vertical levels by 0.4 eV, and formation energies in both HSE06 and r²SCAN by 0.2, apart from two sites in Si₃N₄. Where we compared them, HSE06's gaps of such cells lay from about 1.5 eV under measured ones (SiO₂ and AlN) to about 1 over (Nb₂O₅), so whether a level near an edge is in a real film's gap isn't settled.", "check_against_measurements": "We found no measured level of an identified defect in an amorphous nitride. In HSE06, eleven vertical levels in amorphous oxides were 0.9 eV from measured absorption, photoemission and detrapping energies (root mean square), which misses our bar of 0.6, though an absorption also has the attraction that these leave out. The error in a change was 1.2 eV, against 2.1 for predicting none. HSE06's thermodynamic levels in two silicate glasses failed against redox potentials in melts: under 80% of pairs were in order, and changes were worse than predicting none. A melt compensates each charge and these cells don't, and the errors follow the defect's charge, by about 1 eV for each unit.", "definitions": "A level is the Fermi level at which two relaxed charges are equal in energy, whatever barrier lies between them. A vertical level keeps the atoms of its first charge, and has no attraction between electron and hole. Each method's edges are its own highest filled and lowest empty levels of the same cell with nothing added. They can be tail states, and they and the film's own traps can lie on the miscoordinated atoms that a fast quench leaves. U is the level at which a charge gains an electron less that at which it loses one. It is given only at sites where every carrier is on or beside the defect, so its mean needn't be the difference of the mean levels. A carrier counts as spread if under about half of it lies in a sphere of 15 atoms' volume. So small a cell can't hold a shallow, hydrogen-like state. A state with no unpaired electron is spin-restricted. Each method has its own state of each charge, which is the lowest that it found before any correction, except that one with a spread carrier has to be 0.7 eV lower to count, and one with a carrier trapped elsewhere 0.5 eV. Charges that weren't tried can be lower, as the film itself can trap further carriers. A bond is any contact within 0.45 Å of the covalent radii's sum that no third atom bridges at over 80°. But two cations, or two anions, that have two N or O neighbours in common count as bonded only if they share a filled orbital near the gap. Formation energies have the Fermi level at the method's own valence edge, and exchange atoms with N₂ molecules and O₂ molecules. They leave out what the glass itself gained, where undoing the defect shows a gain.", "charges_tried": ["+1", "0", "−1"], "sites": 6, "levels": [{"charges": "+1/0", "above_valence_edge_in_hse06_ev": null, "below_conduction_edge_in_hse06_ev": null, "above_valence_edge_by_site_in_hse06_ev": [null, 0.86, 1.57, 1.44, 1.85, 1.64], "above_valence_edge_where_all_carriers_are_on_or_beside_the_defect_in_hse06_ev": null, "above_valence_edge_in_r2scan_ev": null, "notes_on_hse06": ["At 1 of the 6 sites there is no value, as at charge +1 two holes may do better in the bond that they make in the cell with nothing added, which the search didn't settle.", "At 1 of the 6 sites a carrier lies mainly on the film's atoms beyond the defect's first neighbours at charge +1 and 0, in a trap that the film has anyway or that the defect made.", "At 1 of the 6 sites the spin changes on the atoms beside the N, and hardly on the N itself.", "At 1 of the 6 sites a carrier lies mainly on the film's atoms beyond the defect's first neighbours at charge +1, in a trap that the film has anyway or that the defect made."]}, {"charges": "0/−1", "above_valence_edge_in_hse06_ev": {"mean": 1.09, "standard_deviation": 0.45, "sites": 6}, "below_conduction_edge_in_hse06_ev": {"mean": 3.29, "standard_deviation": 0.52, "sites": 6}, "above_valence_edge_by_site_in_hse06_ev": [0.71, 0.61, 1.1, 1.21, 1.08, 1.87], "above_valence_edge_where_all_carriers_are_on_or_beside_the_defect_in_hse06_ev": {"mean": 1.19, "standard_deviation": 0.42, "sites": 5}, "above_valence_edge_in_r2scan_ev": {"mean": 0.57, "standard_deviation": 0.4, "sites": 6}, "notes_on_hse06": ["At 1 of the 6 sites a carrier lies mainly on the film's atoms beyond the defect's first neighbours at charge 0, in a trap that the film has anyway or that the defect made.", "At 1 of the 6 sites the spin changes on the atoms beside the N, and hardly on the N itself."]}, {"charges": "+1/−1", "above_valence_edge_in_hse06_ev": null, "below_conduction_edge_in_hse06_ev": null, "above_valence_edge_by_site_in_hse06_ev": [null, 0.73, 1.33, 1.32, 1.47, 1.75], "above_valence_edge_where_all_carriers_are_on_or_beside_the_defect_in_hse06_ev": null, "above_valence_edge_in_r2scan_ev": null, "notes_on_hse06": ["At 2 of the 6 sites a carrier lies mainly on the film's atoms beyond the defect's first neighbours at charge +1, in a trap that the film has anyway or that the defect made.", "At 1 of the 6 sites there is no value, as at charge +1 two holes may do better in the bond that they make in the cell with nothing added, which the search didn't settle."]}], "vertical_levels": [{"from_charge": "0", "to_charge": "−1", "above_valence_edge_in_hse06_ev": {"mean": 2.64, "standard_deviation": 0.28, "sites": 5}, "below_conduction_edge_in_hse06_ev": {"mean": 1.78, "standard_deviation": 0.41, "sites": 5}, "above_valence_edge_by_site_in_hse06_ev": [2.65, null, 2.78, 2.46, 2.31, 3.02], "notes_on_hse06": ["At 1 of the 6 sites there is no value, as a carrier lay away from the defect, the orbital nearest the gap wasn't the defect's, the changed state wasn't found on it, or a calculation failed. Any mean leaves such sites out."]}, {"from_charge": "−1", "to_charge": "0", "above_valence_edge_in_hse06_ev": {"mean": 0.43, "standard_deviation": 0.42, "sites": 2}, "below_conduction_edge_in_hse06_ev": {"mean": 3.86, "standard_deviation": 0.45, "sites": 2}, "above_valence_edge_by_site_in_hse06_ev": [null, null, null, 0.13, null, 0.73], "notes_on_hse06": ["At 4 of the 6 sites there is no value, as a carrier lay away from the defect, the orbital nearest the gap wasn't the defect's, the changed state wasn't found on it, or a calculation failed. Any mean leaves such sites out."]}], "u_by_charge_in_hse06_ev": {"0": null}, "states_in_hse06": [{"charge": "+1", "sites_by_where_its_carriers_lie": null, "sites_where_it_is_the_lowest_of_the_charges_tried_somewhere_in_the_gap": 5, "sites_where_the_lowest_charge_is_unknown_as_one_has_no_energy": 1, "sites_by_unpaired_electrons": null, "sites_with_a_new_bond_between_anions": null, "bonds_of_the_added_N": null, "formation_energy_in_hse06_ev": null, "formation_energy_in_r2scan_ev": null}, {"charge": "0", "sites_by_where_its_carriers_lie": {"on or beside the defect": 5, "some trapped elsewhere in the film": 1}, "sites_where_it_is_the_lowest_of_the_charges_tried_somewhere_in_the_gap": 1, "sites_where_the_lowest_charge_is_unknown_as_one_has_no_energy": 1, "sites_by_unpaired_electrons": {"1": 6}, "sites_by_element_with_most_spin": {"N": 6}, "the_guests_spin_and_bonds_are_of": "the 5 of these sites with no carrier elsewhere", "spin_on_the_added_N_where_the_state_has_unpaired_electrons": {"mean": 0.65, "standard_deviation": 0.32, "sites": 5}, "bonds_of_the_added_N": {"Si": {"mean_number": 2.0, "mean_length_angstrom": 1.71}, "Hf": {"mean_number": 0.4, "mean_length_angstrom": 2.47}}, "formation_energy_in_hse06_ev": {"mean": 4.8, "standard_deviation": 0.65, "sites": 6}, "formation_energy_in_r2scan_ev": {"mean": 4.67, "standard_deviation": 0.66, "sites": 6}}, {"charge": "−1", "sites_where_it_is_the_lowest_of_the_charges_tried_somewhere_in_the_gap": 5, "sites_where_the_lowest_charge_is_unknown_as_one_has_no_energy": 1, "sites_by_unpaired_electrons": {"0": 6}, "bonds_of_the_added_N": {"Si": {"mean_number": 2.3, "mean_length_angstrom": 1.71}, "Hf": {"mean_number": 0.5, "mean_length_angstrom": 2.25}}, "formation_energy_in_hse06_ev": {"mean": 5.9, "standard_deviation": 0.97, "sites": 6}, "formation_energy_in_r2scan_ev": {"mean": 5.24, "standard_deviation": 0.95, "sites": 6}}], "film": {"cells": 6, "atoms_in_a_cell": {"Hf": 20, "N": 20, "O": 50, "Si": 20}, "atoms_of_all_its_cells_by_number_of_bonds_in_r2scan": {"Hf": {"4": 2, "5": 24, "6": 61, "7": 29, "8": 3, "9": 1}, "N": {"3": 69, "4": 50, "5": 1}, "O": {"2": 114, "3": 172, "4": 14}, "Si": {"4": 116, "5": 4}}, "density_in_r2scan_rvv10_g_per_cm3": 6.23, "static_dielectric_constant_in_r2scan": 11.96, "electronic_dielectric_constant_in_r2scan": 3.82, "gap_in_hse06_ev": 4.39, "gap_in_r2scan_ev": 3.43, "cells_found_to_trap_one_hole_stably_with_nothing_added_in_hse06": "6 of 6", "level_of_that_hole_above_valence_edge_in_hse06_ev": {"mean": 0.72, "standard_deviation": 0.17, "sites": 6}, "cells_found_to_trap_one_electron_stably_with_nothing_added_in_hse06": "6 of 6", "level_of_that_electron_above_valence_edge_in_hse06_ev": {"mean": 3.81, "standard_deviation": 0.25, "sites": 6}}, "run_times": ["a batch of r²SCAN relaxations in our DFT code, 78 runs (110 atoms): 11 to 716 s each on 16 vCPUs (AMD EPYC).", "a batch of HSE06 relaxations in our DFT code, 32 runs (2 to 110 atoms): 13 to 611 s each on 16 vCPUs (AMD EPYC, Intel Xeon).", "a batch of HSE06 single points in our DFT code, 5 runs (110 atoms): 46 to 184 s each on 16 vCPUs (AMD EPYC).", "a further HSE06 relaxation in our DFT code, 2 runs (110 atoms): 77 to 303 s each on 16 vCPUs (Intel Xeon).", "a further r²SCAN relaxation in our DFT code, 2 runs (110 atoms): 91 to 209 s each on 16 vCPUs (Intel Xeon)."]}